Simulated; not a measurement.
{"property": "binding energies and charge levels of a defect pair", "host": "wurtzite GaN", "formula": "GaN", "space_group": "P6_3mc", "defect": "P on a site of N next to Sc on a site of Ga", "symbol": "P_N–Sc_Ga", "method": "The defects' values and the gaps are calculated by DFT, and not measured. The main ones are the hybrid HSE06's, with r²SCAN's beside them where those were obtained. The program is the DFT code, a plane-wave PAW code, at 420 eV, with one mean-value k-point in each supercell. In every functional the cell is held at r²SCAN's lattice, and the host's sites and the distances between them are r²SCAN's. At each charge r²SCAN relaxed many starts in the small cell (sites, bonds made or broken, spins and random moves), and the best of those in the main cell. HSE06 then relaxed the best few at the charges that might be stable, with further starts where a carrier might settle on one atom. Charged cells have Kumagai and Oba's correction (Phys. Rev. B 89, 195205), by our own code, with the static permittivity. Band edges are the perfect crystal's in the same functional, a hybrid's from a coarse mesh plus r²SCAN's change to a fine one, and they aren't shifted to the measured gap. As a check of the size, r²SCAN's lowest structures were relaxed again in the large cell. There is no spin–orbit coupling, dispersion term or vibrational energy. Each run's spin is collinear and fixed. Open shells with no net spin were tried only on dangling bonds in a covalent crystal, or where some moments had turned over by themselves. Holes on separate anions were mostly tried only with parallel spins, so their net spin is undecided.", "known_error": "Against 60 measured levels of pairs, most of them in Si and none a deep one in an oxide, this method's HSE06 missed by 0.09 eV on average and by at most 0.42, so close levels or spins may be in the wrong order, and 14 of the 60 came out metastable or at or beyond a band's edge. Against 18 measured binding energies HSE06 missed by 0.21 eV on average and by at most 0.74, nearly always binding too strongly. Other functionals' values weren't checked against measurements. Levels in wide-gap oxides and nitrides are probably less sure, since they move with the share of exact exchange. The large cell moved about 95% of r²SCAN's levels and bindings by 0.09 eV or less, though it tends to move a layered host's further. Searching 61 defects again, with three times the random moves, found a lower state in HSE06 for 5 of them, by 0.2 to 0.5 eV, and at 7 of 183 stable charges.", "definitions": "The two parts are nearest neighbours of their kinds of site, and an interstitial lies beside its partner or on an atom beside it. A binding energy is the separate parts' energy less the pair's, so it's positive where they attract. At a fixed charge the parts share it in the cheapest way that their counted states allow, which may leave a hole (h⁺) or an electron (e⁻) to the crystal. At a given Fermi level each has its own stable charge, and electrons come and go at that level. A neutral defect is the lowest of its neutral state and its charged ones with their carriers given to the crystal, at the band's edge or self-trapped. Each charge has the lowest sites, shape and spin that were found for it, so a level may join states on unlike sites. Levels are thermodynamic. Stable charges, structures and unlabelled values are HSE06's. A level at or just beyond an edge is of a localised state, and may lie inside the real gap, above all where HSE06's is too narrow. Another functional's values are for the same charges, from its own valence band, and may lie outside its own gap. They're left out where no such state was obtained in it, or its lowest isn't counted. A state isn't counted if a carrier has over 30% of its weight spread on the far half of the atoms, so shallow, hydrogen-like levels are missing, and such a donor or acceptor shows as charged across the gap. Nor is one in which the host breaks down at an extreme charge, by joining its anions with more holes than the parts bring or by further atoms leaving their sites, though most that have a milder charge's shape do count, as do most pairs with v_O at +2. Such states weren't searched in full. A state's energy is its cell's less the perfect cell's, with its electrons exchanged at the valence band's top and no reservoir for its atoms. Its nearest atoms are in Å from its middle. An atom's moment is the spin in its share of the cell, which can be a neighbour's dangling bond's. A small v is a vacancy.", "notes_with_values_in_HSE06_unless_they_name_another_method": ["Some of these results are doubtful; see the notes after them."], "band_gap_eV": {"HSE06": 3.2, "r2SCAN": 2.35}, "binding_energies": {"at_fixed_charge": [{"reaction": "P_N(+1) + Sc_Ga(0) + 5 h⁺ → P_N–Sc_Ga(+6)", "binding_eV": {"HSE06": 0.23}}, {"reaction": "P_N(+1) + Sc_Ga(0) → P_N–Sc_Ga(+1)", "binding_eV": {"HSE06": -0.16, "r2SCAN": -0.24, "r2SCAN_in_the_large_cell": -0.24}}, {"reaction": "P_N(0) + Sc_Ga(0) → P_N–Sc_Ga(0)", "binding_eV": {"HSE06": -0.27, "r2SCAN": -0.27, "r2SCAN_in_the_large_cell": -0.26}}], "by_fermi_level_in_HSE06": [{"fermi_level": "the valence band's top", "reaction": "P_N(+1) + Sc_Ga(0) → P_N–Sc_Ga(+6) + 5 e⁻", "binding_eV": {"HSE06": 0.23}}, {"fermi_level": "mid-gap", "reaction": "P_N(0) + Sc_Ga(0) → P_N–Sc_Ga(0)", "binding_eV": {"HSE06": -0.27}}, {"fermi_level": "the conduction band's bottom", "reaction": "P_N(0) + Sc_Ga(0) → P_N–Sc_Ga(0)", "binding_eV": {"HSE06": -0.27}}], "between_neutral_defects_in_HSE06": {"binding_eV": {"HSE06": -0.27}, "with_their_carriers_in_the_crystal": []}, "further_apart_in_r2SCAN": {"charge": 0, "about": "Some pairings beyond nearest neighbours, on the nearest pair's kinds of site, each relaxed once at its spin, with no search. A negative energy means that it's bound more strongly.", "pairings": [{"sites_apart_Å": 3.23, "energy_above_the_nearest_pair_eV": {"r2SCAN": -0.65}}, {"sites_apart_Å": 3.73, "energy_above_the_nearest_pair_eV": {"r2SCAN": -0.38}}, {"sites_apart_Å": 3.74, "energy_above_the_nearest_pair_eV": {"r2SCAN": -0.33}}, {"sites_apart_Å": 3.74, "energy_above_the_nearest_pair_eV": {"r2SCAN": -0.32}}, {"sites_apart_Å": 4.54, "energy_above_the_nearest_pair_eV": {"r2SCAN": -0.23}}]}}, "stable_charges_in_HSE06": [6, 1, 0], "charge_transition_levels": [{"transition": "(+6/+1)", "above_valence_band_eV": {"HSE06": 0.08, "r2SCAN": -0.56, "r2SCAN_in_the_large_cell": -0.57}, "below_conduction_band_in_HSE06_eV": 3.12}, {"transition": "(+1/0)", "above_valence_band_eV": {"HSE06": 0.28, "r2SCAN": -0.04, "r2SCAN_in_the_large_cell": -0.05}, "below_conduction_band_in_HSE06_eV": 2.92}], "levels_of_metastable_charges_between": [{"transition": "(+6/+5)", "above_valence_band_eV": {"HSE06": 0.46, "r2SCAN": -0.15}, "below_conduction_band_in_HSE06_eV": 2.74}, {"transition": "(+4/+3)", "above_valence_band_eV": {"HSE06": 0.11, "r2SCAN": -0.65}, "below_conduction_band_in_HSE06_eV": 3.09}], "parts_alone": {"P_N": {"stable_charges_in_HSE06": [1, 0], "charge_transition_levels": [{"transition": "(+1/0)", "above_valence_band_eV": {"HSE06": 0.16, "r2SCAN": -0.08, "r2SCAN_in_the_large_cell": -0.07}, "below_conduction_band_in_HSE06_eV": 3.04}]}, "Sc_Ga": {"stable_charges_in_HSE06": [0], "charge_transition_levels": []}}, "states": [{"method": "HSE06", "charge": 7, "stable_for_fermi_levels_eV": null, "net_spin_μB": 1, "structure": "One P lies between the sites, with 4 N at 1.64 to 1.68 Å, 3 Ga at 2.59 to 2.67 Å and 1 Sc at 2.61 Å. One Sc lies between the sites, with 5 N at 2.12 to 2.81 Å, 4 Ga at 2.58 to 2.71 Å and 1 P at 2.61 Å. A 4-fold site of Ga is empty, 1.05 Å from the P and 1.78 Å from the Sc. A 4-fold site of N is empty, 3.00 Å from the P and 1.66 Å from the Sc. The two empty sites are 1.95 Å apart. Those two atoms are 2.61 Å apart. Of the host's other atoms, these have drawn apart: N–Ga from 1.95 to 2.87 Å. Its largest moments, in μB, are 0.35 on Sc, 0.12 on Ga, 0.12 on Ga and 0.12 on Ga.", "energy_eV": {"HSE06": 1276.119}, "of_which_Kumagai_Oba_correction_eV": 8.011}, {"method": "HSE06", "charge": 6, "stable_for_fermi_levels_eV": [0.0, 0.08], "net_spin_μB": 0, "structure": "One P lies between the sites, with 4 N at 1.63 to 1.68 Å, 3 Ga at 2.57 to 2.65 Å and 1 Sc at 2.60 Å. One Sc lies between the sites, with 5 N at 2.12 to 2.70 Å, 4 Ga at 2.54 to 2.63 Å and 1 P at 2.60 Å. A 4-fold site of Ga is empty, 1.08 Å from the P and 1.77 Å from the Sc. A 4-fold site of N is empty, 3.03 Å from the P and 1.76 Å from the Sc. The two empty sites are 1.95 Å apart. Those two atoms are 2.60 Å apart. Of the host's other atoms, these have drawn apart: N–Ga from 1.95 to 2.84 Å.", "energy_eV": {"HSE06": 1275.128}, "of_which_Kumagai_Oba_correction_eV": 5.96, "nearest_atoms": ["P -0.40 0.23 -1.54", "Sc 0.98 -0.57 0.52", "N -1.78 1.03 -1.19", "N 1.04 0.97 -1.06", "N -0.32 -1.38 -1.06", "N -0.32 0.19 -3.21", "Ga -1.88 1.09 2.17", "N 1.22 -2.47 1.41", "N 2.75 0.18 1.41", "Ga -0.46 -1.75 2.36", "Ga 1.29 1.28 2.36", "Ga 3.17 0.16 -0.56", "Ga 1.43 -2.82 -0.57", "Ga -2.07 1.19 -3.24", "Ga 1.42 1.16 -3.22", "Ga -0.30 -1.80 -3.23", "N 2.86 -1.65 -1.09"]}, {"method": "HSE06", "charge": 5, "stable_for_fermi_levels_eV": null, "net_spin_μB": 1, "structure": "One P lies between the sites, with 4 N at 1.64 to 1.68 Å, 3 Ga at 2.57 to 2.63 Å and 1 Sc at 2.62 Å. One Sc lies between the sites, with 5 N at 2.18 to 2.87 Å, 4 Ga at 2.53 to 2.59 Å and 1 P at 2.62 Å. A 4-fold site of Ga is empty, 1.08 Å from the P and 1.74 Å from the Sc. A 4-fold site of N is empty, 3.03 Å from the P and 1.61 Å from the Sc. The two empty sites are 1.95 Å apart. Those two atoms are 2.62 Å apart. Of the host's other atoms, these have drawn apart: N–Ga from 1.95 to 2.82 Å. Its largest moments, in μB, are 0.41 on Sc, 0.16 on Ga and 0.16 on Ga.", "energy_eV": {"HSE06": 1275.585}, "of_which_Kumagai_Oba_correction_eV": 4.302}, {"method": "HSE06", "charge": 4, "stable_for_fermi_levels_eV": null, "net_spin_μB": 0, "structure": "One P lies between the sites, with 2 N at 1.73 to 1.75 Å, 2 Ga at 2.16 to 2.51 Å and 1 Sc at 2.64 Å. One Sc lies 0.81 Å from a 4-fold site of Ga, with 4 N at 2.00 to 2.24 Å, 1 P at 2.64 Å and 1 Ga at 2.73 Å. A 4-fold site of N is empty, 1.54 Å from the P and 2.76 Å from the Sc. Those two atoms are 2.64 Å apart. Of the host's other atoms, these have drawn apart: Ga–N from 1.95 to 2.63 Å and Ga–N from 1.95 to 2.99 Å.", "energy_eV": {"HSE06": 1275.578}, "of_which_Kumagai_Oba_correction_eV": 2.776}, {"method": "HSE06", "charge": 3, "stable_for_fermi_levels_eV": null, "net_spin_μB": 1, "structure": "One P lies 0.67 Å from a 4-fold site of N, with 1 N at 1.77 Å, 3 Ga at 2.24 to 2.60 Å and 1 Sc at 2.47 Å. One Sc lies 0.97 Å from a 4-fold site of Ga, with 4 N at 2.00 to 2.17 Å, 1 P at 2.47 Å and 2 Ga at 2.67 Å. Those two atoms are 2.47 Å apart. Of the host's other atoms, these have drawn apart: Ga–N from 1.95 to 3.25 Å. Its largest moments, in μB, are 0.49 on P.", "energy_eV": {"HSE06": 1275.689}, "of_which_Kumagai_Oba_correction_eV": 1.625}, {"method": "HSE06", "charge": 2, "stable_for_fermi_levels_eV": null, "net_spin_μB": 0, "structure": "One P lies 0.53 Å from a 4-fold site of N, with 1 N at 1.88 Å, 3 Ga at 2.23 to 2.38 Å and 1 Sc at 2.50 Å. One Sc lies 0.92 Å from a 4-fold site of Ga, with 4 N at 2.01 to 2.20 Å, 1 P at 2.50 Å and 2 Ga at 2.69 Å. Those two atoms are 2.50 Å apart. Of the host's other atoms, these have drawn apart: Ga–N from 1.95 to 3.24 Å.", "energy_eV": {"HSE06": 1275.541}, "of_which_Kumagai_Oba_correction_eV": 0.814}, {"method": "HSE06", "charge": 1, "stable_for_fermi_levels_eV": [0.08, 0.28], "net_spin_μB": 1, "structure": "One P lies on a 4-fold site of N, with 3 Ga at 2.24 Å and 1 Sc at 2.61 Å. One Sc lies 0.73 Å from a 4-fold site of Ga, with 4 N at 2.02 to 2.32 Å and 1 P at 2.61 Å. Those two atoms are 2.61 Å apart. Its largest moments, in μB, are 0.52 on P.", "energy_eV": {"HSE06": 1275.515}, "of_which_Kumagai_Oba_correction_eV": 0.244, "nearest_atoms": ["P 0.00 0.00 1.31", "Sc 0.00 0.00 -1.31", "N 1.76 1.01 -1.27", "N 0.00 -2.02 -1.27", "N -1.76 1.01 -1.27", "Ga -0.01 -2.11 2.06", "Ga -1.83 1.05 2.06", "Ga 1.83 1.05 2.06", "N 0.00 0.00 -3.62"], "next_state_found": {"method": "HSE06", "higher_by_eV": {"HSE06": 0.03}, "net_spin_μB": 1, "structure": "One P lies on a 4-fold site of N, with 3 Ga at 2.24 to 2.31 Å and 1 Sc at 2.48 Å. One Sc lies 0.73 Å from a 4-fold site of Ga, with 4 N at 2.03 to 2.38 Å and 1 P at 2.48 Å. Those two atoms are 2.48 Å apart. Its largest moments, in μB, are 0.40 on P."}}, {"method": "HSE06", "charge": 0, "stable_for_fermi_levels_eV": [0.28, 3.2], "net_spin_μB": 0, "structure": "One P lies on a 4-fold site of N, with 3 Ga at 2.21 Å and 1 Sc at 2.44 Å. One Sc lies 0.64 Å from a 4-fold site of Ga, with 4 N at 2.04 to 2.48 Å and 1 P at 2.44 Å. Those two atoms are 2.44 Å apart.", "energy_eV": {"HSE06": 1275.792}, "of_which_Kumagai_Oba_correction_eV": 0, "nearest_atoms": ["P 0.00 0.00 1.22", "Sc 0.00 0.00 -1.22", "N -1.77 -1.01 -1.33", "N 0.00 2.04 -1.32", "N 1.77 -1.02 -1.33", "Ga -1.77 -1.02 2.07", "Ga 0.00 2.04 2.07", "Ga 1.77 -1.02 2.07", "N 0.01 0.00 -3.70"], "next_state_found": {"method": "HSE06", "higher_by_eV": {"HSE06": 0.33}, "net_spin_μB": 0, "structure": "One P lies on a 4-fold site of N, with 3 Ga at 2.21 to 2.22 Å and 1 Sc at 2.39 Å. One Sc lies 0.51 Å from a 4-fold site of Ga, with 3 N at 2.03 to 2.04 Å and 1 P at 2.39 Å. Those two atoms are 2.39 Å apart."}}], "search": {"charges_tried": [-2, -1, 0, 1, 2, 3, 4, 5, 6, 7, 8], "r2SCAN_relaxations_in_the_small_cell": 493, "r2SCAN_relaxations_in_the_main_cell": 54, "HSE06_relaxations": 26}, "host_crystal": {"lattice": "relaxed in r²SCAN", "primitive_cell_Å": ["3.1830 0.0000 0.0000", "-1.5915 2.7566 0.0000", "0.0000 0.0000 5.1833"], "atoms_Å": ["Ga 0.0000 1.8377 0.0001", "Ga 1.5915 0.9189 2.5917", "N 0.0000 1.8377 1.9530", "N 1.5915 0.9189 4.5447"], "static_permittivity_in_r2SCAN_xx_yy_zz": [9.6, 9.6, 10.6], "supercells": {"small": {"atoms": 72, "nearest_image_Å": 9.9}, "main": {"atoms": 156, "nearest_image_Å": 12.6, "matrix": [[3, -1, 1], [-2, -3, 2], [1, -2, -2]], "k_point": [0.23, 0.27, 0.25]}, "large": {"atoms": 312, "nearest_image_Å": 16.4}}}, "notes_on_the_results": {"notes_with_values_in_HSE06_unless_they_name_another_method": ["P_N–Sc_Ga(+6) is metastable: in r²SCAN the same atoms are 0.95 eV lower as another defect, which isn't counted and wasn't itself searched. There: One Ga lies between the sites, with 3 N at 2.06 to 2.20 Å and 1 Sc at 2.65 Å. One P lies 0.90 Å from a 4-fold site of Ga, with 4 N at 1.66 to 1.71 Å and 2 Ga at 2.65 to 2.66 Å. One Sc lies between the sites, with 6 N at 1.95 to 2.66 Å and 5 Ga at 2.50 to 2.66 Å. A 4-fold site of Ga is empty, 1.09 Å from the Ga, 3.96 Å from the P and 1.60 Å from the Sc. A 4-fold site of N is empty, 1.16 Å from the Ga, 2.85 Å from the P and 3.53 Å from the Sc. The two empty sites are 1.95 Å apart. Of the host's other atoms, these have drawn apart: N–Ga from 1.95 to 3.02 Å and Ga–N from 1.95 to 2.74 Å.", "P_N–Sc_Ga(+6) has a charge correction of 6.0 eV, so its energy is less sure.", "P_N–Sc_Ga(+6) fits a point charge poorly, so its correction may be off by 0.4 eV, by a rough estimate."]}, "run_times": ["search of many r²SCAN relaxations, four at a time, in the small cell, 13 runs (72 atoms): 407 to 1,328 s each on 16 vCPUs (AMD EPYC, Intel Xeon).", "r²SCAN relaxation, in the main cell, 61 runs: 49 to 382 s each on 8 vCPUs (AMD EPYC).", "HSE06 band edges, in the primitive cell (4 atoms): 11 s on 32 vCPUs (AMD EPYC).", "r²SCAN band edges, in the primitive cell, 2 runs (4 atoms): 6 to 9 s each on 32 vCPUs (AMD EPYC).", "HSE06 relaxation, in the main cell, 27 runs: 6 to 24 s each on one H100.", "r²SCAN relaxation, in the large cell: 58 s on 32 vCPUs (AMD EPYC).", "r²SCAN relaxation, in the large cell, 3 runs: 6 to 9 s each on one H100."]}